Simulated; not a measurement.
{"material": "InAs₀.₃₁₂₅Sb₀.₆₈₇₅/Hg₀.₅Cd₀.₅Te on Cd₀.₈₇₅Mg₀.₁₂₅Te(110)", "family": "junctions between semiconductors of different families", "design": {"substrate": "Cd0.875Mg0.125Te", "face": "110", "first": "InAs0.3125Sb0.6875", "second": "Hg0.5Cd0.5Te"}, "method": "VASP, version 6.6.1. Each layer is strained to the substrate's lattice and relaxed in r²SCAN+rVV10, an alloy as one quasirandom cell of 32 atoms. Its band edges are HSE06's, plus the shift that spin–orbit coupling gives the valence edge at Γ in r²SCAN. An alloy's conduction edge is the centre of its lowest valley, by our own unfolding of the cell's states. A cubic alloy's valence edge comes from the centre of its cell's three top levels, which our own code splits again by the standard three-band formula, with the parent crystals' calculated splitting under that strain and the cell's own strength of spin–orbit coupling. A superlattice of the two, of 24 to 128 atoms and relaxed in r²SCAN, lines them up by the electrostatic potential at its inner atoms. Our own optimiser moves the atoms, and a step whose electrons don't converge is discarded and repeated with another algorithm.", "check_against_measurements": {"summary": "Against 14 measured junctions between families, the barrier for holes missed by 0.38 eV on average and by up to 0.75. Ten have germanium or its tin alloy as one side, six of them from one laboratory, and all ten steps came out too large in size. Only two join a III–V to a II–VI, and both came out about 0.2 eV too small. The other two, with silicon and copper chloride, came out 0.6 eV too small, and silicon-rich layers were left out of these rules after that was seen. Ten were measured on (001), where the offset depends on the interface's make-up, and all were calculated on (110). Barriers for electrons missed by 0.34 on average, their changes were no better than predicting none, and the gaps weren't scored.", "properties": {"barrier for holes": {"bar": "missed, with values 0.38 eV off on average against a bar of 0.34, though its error in a change is 0.17 where predicting no change has 0.49", "least_change_taken_as_resolved": "0.65 eV"}}, "failed": {"barrier for electrons": "an error in a change of 0.34 eV, against a bar of 0.17 and 0.33 for predicting no change"}}, "no_result": "In HSE06 the s-like conduction state of InAs₀.₃₁₂₅Sb₀.₆₈₇₅ lies below the top of its valence band, even without spin–orbit coupling, so it has no ordinary band edges.", "run_times": ["r²SCAN+rVV10 relaxation of a strained layer in VASP, 2 runs (32 atoms): 1,489 to 1,868 s each on 16 vCPUs (AMD EPYC).", "r²SCAN and HSE06 levels of a strained layer in VASP, 2 runs (32 atoms): 2,927 to 3,187 s each on 16 vCPUs (AMD EPYC, Intel Xeon).", "r²SCAN levels of a strained layer, without and with spin–orbit coupling, in VASP, 2 runs (32 atoms): 1,090 to 1,211 s each on 16 vCPUs (AMD EPYC, Intel Xeon).", "r²SCAN relaxation of the superlattice in VASP (128 atoms): 4,451 s on 60 vCPUs (AMD EPYC)."]}